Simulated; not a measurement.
{"formula": "Sr3Ir2As4", "space_group": "C2/m", "property": "band gap", "method": {"name": "HSE06, without phonons or spin–orbit coupling, but for the values that name the coupling", "program": "dft", "known_error": "In our tests HSE06 closed several narrow gaps, of up to 0.3 eV, and an optical one of 0.75 eV. A zero can also be false where the real crystal has a lower symmetry."}, "values": {"band_gap_eV": 0.0, "band_gap_with_spin_orbit_eV": 0.0}, "structure": {"cell": {"a": 12.092, "b": 4.351, "c": 8.888, "beta": 113.95}, "sites": [["Sr", "2a", 0, 0, 0], ["Sr", "4i", 0.3802, 0, 0.2897], ["Ir", "4i", 0.3052, 0, 0.6224], ["As", "4i", 0.1071, 0, 0.3933], ["As", "4i", 0.2996, 0, 0.8977]], "relaxed_in": "r²SCAN", "starting_structure": "a calculated one from the Alexandria database"}, "ground_state": {"method": "r²SCAN", "program": "dft", "energy_above_hull_meV_per_atom": 85, "band_gap_eV": 0.0, "band_gap_with_spin_orbit_eV": 0.0, "magnetic_order": "none"}, "notes_on_the_results": {"notes": ["When HSE06 is made self-consistent with spin–orbit coupling, there is still no gap."]}, "run_times": {"this_property": ["HSE06 single point with band energies (9 atoms, 81 k-points, bands at 13 k-points): 34 s on 16 vCPUs (AMD EPYC).", "r²SCAN+SOC single point with band energies (9 atoms, 120 k-points, with a search for the band edges over many further k-points): 43 s on 16 vCPUs (AMD EPYC).", "HSE06+SOC single point with band energies (9 atoms, 81 k-points, bands at 5 k-points): 2.5 min on 32 vCPUs (AMD EPYC).", "Together these used 1.7 vCPU-hours."]}}